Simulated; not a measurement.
{"formula": "Th2N2S", "space_group": "P-3m1", "property": "band gap", "method": {"name": "HSE06, without phonons or spin–orbit coupling, but for the values that name the coupling", "program": "dft", "known_error": "In our tests on 150 semiconductors to which it gave 1 to 4 eV, HSE06 missed the measured gap by 0.3 eV on average, and was up to about 1 eV too narrow in ionic ones."}, "notes": ["The change that spin–orbit coupling makes to the gap is from HSE06 made self-consistent with it.", "In our tests on 16 gaps under 4 eV, HSE06 with the coupling was 0.2 eV narrower than measured on average, and it can be 1 eV narrower in an ionic crystal."], "values": {"band_gap_eV": 2.42, "gap_type": "indirect", "valence_top_at": "K", "conduction_bottom_at": "Γ", "least_direct_gap_eV": 2.61, "least_direct_gap_at": "K", "band_gap_with_spin_orbit_eV": 2.34, "least_direct_gap_with_spin_orbit_eV": 2.57}, "structure": {"cell": {"a": 4.017, "c": 6.953}, "sites": [["Th", "2d", "1/3", "2/3", 0.2887], ["N", "2d", "1/3", "2/3", 0.6304], ["S", "1a", 0, 0, 0]], "relaxed_in": "r²SCAN", "starting_structure": "a calculated one from the Materials Project"}, "ground_state": {"method": "r²SCAN", "program": "dft", "energy_above_hull_meV_per_atom": 0, "band_gap_eV": 1.73, "band_gap_with_spin_orbit_eV": 1.68, "magnetic_order": "none"}, "run_times": {"this_property": ["HSE06 single point (5 atoms, 144 k-points): 6 s on 16 vCPUs (AMD EPYC).", "HSE06 single point with band energies (5 atoms, 48 k-points, bands at 2 k-points): 6 s on 16 vCPUs (AMD EPYC).", "HSE06+SOC single point with band energies (5 atoms, 48 k-points, bands at 2 k-points): 24 s on 16 vCPUs (AMD EPYC).", "Together these used 9.6 vCPU-minutes."]}}